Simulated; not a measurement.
{"formula": "FeRh7", "space_group": "Fm-3m", "property": "Bader charges", "method": {"name": "r²SCAN, with Bader's analysis of the density", "program": "our DFT code", "known_error": "In our tests on over 100 crystals, our DFT code's and VASP's mean charges of an element differed by 0.01 e in the median, and by about 0.3 e at most, in perchlorates, where our DFT code's match a calculation with all the electrons."}, "notes": ["Sites are numbered by element in the order of the structure's list, and are given only where an element's atoms differ by 0.05 e or more.", "A Bader charge is not an oxidation state: in a salt it's usually smaller, and in an alloy it also counts how the atoms share the space.", "Our own script averages the atoms' charges, and gives any maximum of the density on a bond between two like atoms of a non-metal or metalloid to those atoms.", "Electrons between the atoms, as in an electride, count as an atom's unless the density has a maximum there.", "The remaining notes are on the crystal's structure and ground state.", "r²SCAN can give a metal moments that are too large, or that the real one lacks, and can choose the wrong order."], "structure": {"cell": {"a": 7.579}, "sites": [["Fe", "4a", 0, 0, 0], ["Rh", "4b", 0.5, 0.5, 0.5], ["Rh", "24d", 0, 0.25, 0.25]], "relaxed_in": "r²SCAN", "starting_structure": "a calculated one from the Alexandria database"}, "values": {"mean_charges_e": {"Fe": 0.83, "Rh": -0.12}, "charges_of_unlike_sites_e": {"Rh1": -0.02, "Rh2": -0.14}, "mean_basin_volumes_Å3": {"Fe": 9.9, "Rh": 14.1}}, "ground_state": {"method": "r²SCAN", "program": "our DFT code", "energy_above_hull_meV_per_atom": 0, "magnetic_order": "antiferromagnetic"}, "run_times": {"this_property": ["Our DFT code, r²SCAN single point with Bader charges (16 atoms, 392 k-points, spin-polarised): 30 s on 16 vCPUs (AMD EPYC)."]}}